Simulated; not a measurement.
{"formula": "Sb2SeBr", "space_group": "R-3m", "property": "electric field gradients and quadrupole couplings", "method": {"name": "r²SCAN+rVV10", "program": "dft", "known_error": "In our tests on 74 crystals, 83 quadrupole couplings of various elements lay typically 10% from the measured ones, and within 25% four times in five, though small ones can be far off."}, "notes": ["The gradients are for atoms at rest. Vzz is the tensor's principal value of largest size. A coupling is the size of eQVzz/h, for the isotope's tabulated quadrupole moment Q (Stone, IAEA, INDC(NDS)-0833, 2021). A site's number counts its element's sites in the structure's order.", "Spin–orbit coupling is left out, which can move the gradients at and beside Sb. In our tests it moved some heavy elements' by next to nothing, and Bi's in Bi₂Se₃ by over half.", "The remaining notes are on the crystal's structure and ground state.", "With spin–orbit coupling a gap in r²SCAN+rVV10 is usually too narrow, so it needn't be nearer the real one than the gap without."], "caution": "The crystal's structure or ground state is in some doubt; see the notes after the results.", "structure": {"cell": {"a": 4.064, "c": 52.358}, "sites": [["Sb", "6c", 0, 0, 0.0562], ["Sb", "6c", 0, 0, 0.1821], ["Se", "6c", 0, 0, 0.3058], ["Br", "6c", 0, 0, 0.4256]], "relaxed_in": "r²SCAN+rVV10", "starting_structure": "a calculated one, made by putting other elements into a structure from the Materials Project or the Crystallography Open Database and relaxing it with the learned potential PET-OMat"}, "values": {"sites": {"Sb1": {"Vzz_1e21_V_per_m2": -1.21, "asymmetry": 0.0, "isotope": "121Sb", "quadrupole_coupling_size_MHz": 15.9, "highest_NQR_line_MHz": 4.76}, "Sb2": {"Vzz_1e21_V_per_m2": -9.54, "asymmetry": 0.0, "isotope": "121Sb", "quadrupole_coupling_size_MHz": 125, "highest_NQR_line_MHz": 37.6}, "Se": {"Vzz_1e21_V_per_m2": -5.77, "asymmetry": 0.0}, "Br": {"Vzz_1e21_V_per_m2": 10.0, "asymmetry": 0.0, "Vzz_axis": "along c", "isotope": "79Br", "quadrupole_coupling_size_MHz": 75.0, "highest_NQR_line_MHz": 37.5}}}, "ground_state": {"method": "r²SCAN+rVV10", "program": "dft", "energy_above_hull_meV_per_atom": 53, "magnetic_order": "none"}, "notes_on_the_results": {"notes": ["By Löwdin's projections, Br's p orbital along the axis of Vzz holds 1.73 electrons, and the two across it 1.80 each on average. These counts move charge from anions to cations, so they compare only between sites with like neighbours, and to about 0.03 electron. In our tests an imbalance of under 0.2 electron followed the gradient poorly.", "The remaining notes are on the crystal's structure and ground state.", "In r²SCAN+rVV10, a gap as narrow as this crystal's is often half the real one, or less."]}, "run_times": {"this_property": ["r²SCAN+rVV10 single point with electric field gradients (8 atoms, 196 k-points): 29 s on 4 vCPUs (Intel Xeon).", "r²SCAN+rVV10 single point (8 atoms, 196 k-points): 31 s on 4 vCPUs (Intel Xeon).", "Together these used 4.0 vCPU-minutes."]}}